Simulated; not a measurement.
{"formula": "C7H9AuCl2N", "space_group": "C2/m", "property": "refractive index and optical absorption", "method": {"name": "r²SCAN+rVV10 by independent particles, moved to HSE06's gap, without excitons, local fields, phonons or spin–orbit coupling", "program": "dft", "known_error": "In our tests on three crystals of molecules or rare-gas atoms the refractive index was 6 to 9% too high, partly because their relaxed cells are denser than the measured ones."}, "notes": ["Local fields, which are strong in a molecule or a molecular ion, would lower the index most along its bonds, and can halve the birefringence. If p, d or f levels of Au form a band edge, spin–orbit coupling mixes them, which can brighten a weak or forbidden transition, though not one that parity forbids, and can shrink the spread between polarisations.", "The onsets rest on HSE06's gap, which is too narrow in such crystals, and leave out excitons, which lower a real edge and so take back much of that error, or reverse it. In our two tests, that gap lay 0.3 and 0.4 eV above the measured edge of absorption."], "caution": "Some of these results are doubtful; see the notes after them.", "structure": {"cell": {"a": 17.562, "b": 6.556, "c": 8.025, "beta": 109.47}, "sites": [["N", "4i", 0.1191, 0, 0.1623], ["H", "4i", 0.0136, 0, 0.3223], ["H", "4i", 0.0945, 0, 0.8279], ["H", "4i", 0.2305, 0, 0.5921], ["H", "4i", 0.3059, 0, 0.1363], ["H", "4i", 0.3425, 0, 0.4667], ["H", "8j", 0.0785, 0.1352, 0.5047], ["H", "8j", 0.1852, 0.1346, 0.8549], ["Au", "2a", 0, 0, 0], ["Au", "2b", 0, 0.5, 0], ["C", "4i", 0.0733, 0, 0.4218], ["C", "4i", 0.138, 0, 0.3405], ["C", "4i", 0.1593, 0, 0.8961], ["C", "4i", 0.1792, 0, 0.0915], ["C", "4i", 0.2179, 0, 0.4507], ["C", "4i", 0.2598, 0, 0.1986], ["C", "4i", 0.2799, 0, 0.3805], ["Cl", "4i", 0.362, 0, 0.8648], ["Cl", "4i", 0.4826, 0, 0.2731]], "relaxed_in": "r²SCAN+rVV10", "starting_structure": "a measured one from the Crystallography Open Database"}, "values": {"refractive_index_at_long_wavelengths": 1.89, "electronic_permittivity": 3.58, "refractive_index_at_589_nm": 1.96, "refractive_index_at_589_nm_by_polarisation": {"along b": 1.69, "nearly perpendicular to the bc plane": 2.06, "at 3° from c": 2.1}, "birefringence_at_long_wavelengths": 0.345, "birefringence_at_589_nm": 0.412, "abbe_number": null, "onset_of_direct_absorption_at_1_per_μm_eV": 2.81, "onset_above_band_gap_eV": 0.46, "onset_of_direct_absorption_at_10_per_μm_eV": 3.55, "direct_absorption_at_589_nm_per_μm": 0, "efficiency_of_an_ideal_solar_cell_0.5_μm_thick_by_direct_absorption_percent": 6.3}, "ground_state": {"method": "r²SCAN+rVV10", "program": "dft", "energy_above_hull_meV_per_atom": 175, "magnetic_order": "none"}, "notes_on_the_results": {"notes": ["Every transition is moved up by 0.90 eV, which makes the least direct gap 2.41 eV, as in HSE06. The band gap in HSE06 is 2.35 eV, and without phonons nothing is absorbed between the two.", "The transition across r²SCAN+rVV10's least direct gap, at Γ, is forbidden or nearly so: its Kane energy 2|p|²/m is under 0.01 eV. The first transition at that point whose mean Kane energy is 1 eV or more lies 2.25 eV higher.", "Direct absorption that is under 1 per μm, but can still matter in a thick piece, begins at the least direct gap of 2.41 eV.", "Some polarisation reaches 1 per μm at 2.63 eV, and at 4.25 eV all of them do, a spread of 1.61 eV. The first polarisation lies at 6° from c and the last along b, 90° apart. In between, the strongest absorption falls back to 0.60 per μm, at 3.04 eV.", "Up to 9 eV, the mean ε₂, smoothed by 0.1 eV, has 5 peaks, of which the lowest in energy and the most prominent are 1.0 at 3.6 eV, 5.7 at 5.6 eV, 2.0 at 7.2 eV and 2.4 at 8.4 eV.", "The mean index rises by 0.0666 from 656 to 486 nm, for an Abbe number of 14.5, which doesn't count, since the crystal absorbs at or near those wavelengths.", "Sunlight (AM1.5G) offers 8.2 mA/cm² above the band gap of 2.35 eV, of which a film 500 nm thick on a mirror, with no reflection at its front, absorbs 3.4 by direct transitions. With only the radiative loss of a perfect absorber with that gap, a film's efficiency would be 6.3%.", "Spin–orbit coupling, which is left out, narrows the least direct gap by 0.07 eV, and may move the onsets by as much.", "The remaining notes are on the crystal's structure and ground state.", "Its volume ends 8% smaller than in the measured structure from which it began. The calculation leaves out thermal and zero-point expansion.", "In our tests on crystals of molecules, so narrow a gap in r²SCAN+rVV10 was typically 25 to 40% narrower than HSE06's."]}, "run_times": {"this_property": ["HSE06 single point with band energies (40 atoms, 48 k-points, bands at 4 k-points): 19 s on 32 vCPUs (AMD EPYC).", "r²SCAN+rVV10 single point with independent-particle optics (40 atoms, 48 k-points, 177 bands, k·p interpolation between the k-points): 45 s on 16 vCPUs (Intel Xeon).", "r²SCAN+rVV10 single point with independent-particle optics (40 atoms, 48 k-points, 1 k-point for the optics, 53 empty bands): 28 s on 16 vCPUs (Intel Xeon).", "Together these used 30 vCPU-minutes."]}}